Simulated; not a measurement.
{"formula": "ThSnI6", "space_group": "P-31c", "property": "electronic permittivity and Born charges", "method": {"name": "HSE06 perturbation theory, with the ions held, on the structure from r²SCAN+rVV10", "program": "dft", "known_error": "In our tests of HSE06 on 19 crystals without moments, the electronic permittivity was typically 2% from the measured one, and at worst 35% too low."}, "notes": ["The indices and the reflectance, at normal incidence, hold well below the gap and above the vibrations, and the polarisability is by Clausius and Mossotti's relation. A single permittivity is a mean over directions, and the single index and the reflectance follow from the mean electronic permittivity. The principal indices are listed lowest first, and the birefringence is their spread.", "Tensors have x along a and y in the plane of a and b, and a Born tensor is that of the atom at its site's listed position, with a row for each direction of the field.", "The structure's stability wasn't tested in HSE06.", "The values leave out spin–orbit coupling.", "The remaining notes are on the crystal's structure and ground state.", "The gap of a halide in r²SCAN+rVV10 is typically 25 to 35% too narrow, by our tests.", "With spin–orbit coupling a gap in r²SCAN+rVV10 is usually too narrow, so it needn't be nearer the real one than the gap without."], "structure": {"cell": {"a": 7.571, "c": 13.997}, "sites": [["Th", "2c", "1/3", "2/3", 0.25], ["Sn", "2b", 0, 0, 0], ["I", "12i", -0.0092, 0.3415, 0.1257]], "relaxed_in": "r²SCAN+rVV10", "starting_structure": "a calculated one from the Materials Project"}, "values": {"electronic_permittivity": 5.46, "refractive_index": 2.34, "principal_refractive_indices": [2.321, 2.321, 2.367], "birefringence": 0.046, "reflectance_below_the_gap": 0.16, "electronic_polarisability_Å3_per_formula_unit": 49.6, "electronic_permittivity_tensor": [[5.39, 0, 0], [0, 5.39, 0], [0, 0, 5.6]], "born_charges_e": [{"site": "Th", "mean": 5.92, "tensor": [[5.68, 0, 0], [0, 5.68, 0], [0, 0, 6.41]]}, {"site": "Sn", "mean": 4.32, "tensor": [[4.29, 0.7, 0], [-0.7, 4.29, 0], [0, 0, 4.38]]}, {"site": "I", "mean": -1.71, "tensor": [[-0.76, 0.04, 0.03], [-0.2, -2.57, -1.78], [-0.17, -1.78, -1.8]]}]}, "ground_state": {"method": "r²SCAN+rVV10", "program": "dft", "energy_above_hull_meV_per_atom": 39, "magnetic_order": "none"}, "run_times": {"this_property": ["HSE06 single point (16 atoms, 12 k-points): 29 s on 16 vCPUs (AMD EPYC).", "HSE06 DFPT permittivity and Born charges with their ground state (16 atoms, 12 k-points, further k-points of its own for the field's response): 2.5 min on 32 vCPUs (AMD EPYC).", "Together these used 89 vCPU-minutes."]}}